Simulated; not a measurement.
{"formula": "Sc2Co3Si5", "space_group": "C2/c", "property": "magnetic ground state among collinear orders", "method": {"name": "r²SCAN", "program": "dft", "known_error": "On metals of V to Ni other than oxides and halides in our tests, it told rightly whether a magnet has a net moment or is an antiferromagnet in 82 of 96, made strong magnets' net moments 14% too large on average, and gave moments to 13 of 22 that have no magnetic order. Its competing phases and elements may have used any of our builds. Put on one zero, their energies agreed within 0.13 meV per atom in nine of ten, but about one magnetic run in fifty ended in another state."}, "notes": ["The moments are spins alone, and a site's is that within a sphere whose radius is about 0.4 of its atom's shortest bond.", "A label such as Co1 counts that element's sites, in the structure's order.", "Plain r²SCAN's moments in the antiferromagnetic metals that we tested were about right where the measured ones are large, but 1 to 2 μB too high where those are about 2 μB or less. Plain r²SCAN also gives moments, small or large, to many metals that have no magnetic order."], "caution": "Some of these results are doubtful; see the notes after them.", "structure": {"cell": {"a": 10.365, "b": 11.144, "c": 5.315, "beta": 118.02}, "sites": [["Sc", "8f", 0.2314, 0.1402, 0.2346], ["Co", "4e", 0, 0.5024, 0.25], ["Co", "8f", 0.0961, 0.1401, 0.6283], ["Si", "4e", 0, 0.0145, 0.25], ["Si", "4e", 0, 0.2729, 0.25], ["Si", "4e", 0, 0.7094, 0.25], ["Si", "8f", 0.1697, 0.4042, 0.1698]], "relaxed_in": "r²SCAN", "starting_structure": "a calculated one from the Materials Project"}, "values": {"magnetic_order": "antiferromagnetic", "kind_of_order_is_decided_in_this_method": false, "net_moment_μB_per_formula_unit": 0.0, "site_moments_μB": {"Co1": [0.49, -0.49], "Co2": [0.06, -0.06]}, "list_of_orders": [{"order": "the ground state's order (spins opposed in all of the Co1–Co1 pairs at 7.17 Å)", "energy_meV_per_magnetic_atom": -1.8}, {"order": "parallel spins", "energy_meV_per_magnetic_atom": 0}, {"order": "spins opposed in half of the Co1–Co1 pairs at 7.17 Å", "energy_meV_per_magnetic_atom": 0.7}, {"order": "no moments", "energy_meV_per_magnetic_atom": 27}]}, "ground_state": {"method": "r²SCAN", "program": "dft", "energy_above_hull_meV_per_atom": 0}, "notes_on_the_results": {"notes": ["By their coarse meshes of k-points, the list's energies can be several meV off.", "The crystal's relaxation began in space group Ibam with 20 atoms in the primitive cell, and didn't keep that symmetry.", "The magnetic order is undecided, since the lowest states are too close to rank with confidence. One of them has a net moment of 0.5 μB per formula unit, and the values are for another. Spins are parallel out to 5.32 Å, and opposed in all of the Co1–Co1 pairs at 7.17 Å and in all at 7.25 Å. The spins form alternating (010) layers, 5.6 Å apart.", "This is the lowest state found from ten collinear starts. The list's distances and energies, per magnetic atom, are from rougher runs with fewer k-points, on the structure relaxed from parallel spins. With the full k-points, and relaxed only where that promised a gain, this state lies 2.6 meV per magnetic atom below parallel spins. Relaxing this order promised next to no gain, so its structure is the one to which the parallel start relaxed. The atoms that count as magnetic here are 1/3 of the Co."]}}